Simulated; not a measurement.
{"property": "XPS core-level shifts at a defect", "host": "β-Ga₂O₃", "formula": "Ga2O3", "space_group": "C2/m", "defect": "Au on a site of Ga", "symbol": "Au_Ga(-2)", "charge": -2, "series": ["Core-level shifts of the host's atoms around a guest on a site of Ga in β-Ga₂O₃"], "method": "Every value is calculated by DFT, and not measured, in the plane-wave PAW program VASP 6.6.1. The cell has 170 sites, on a lattice from r²SCAN in our DFT code, with one mean-value k-point, a cutoff of 410 eV, a finer grid for the density than usual and the PAW files Au, Ga_d_GW and O. The start is the lowest state of this charge in an earlier search of many sites, shapes and spins, in r²SCAN and HSE06. Its relaxation is in the meta-GGA r²SCAN, as a closed shell. That state's bonds, charges and core levels are used to choose at most three atoms, within 5.5 Å of the defect. On that structure, r²SCAN, the screened hybrid HSE06 and the GGA PBEsol give each one's binding energy as the difference of two total energies (ΔSCF), without and with a whole core hole. Its electron leaves the cell, the valence electrons relax, and the atoms and the other core electrons are held. The hole has no spin, and there is no spin–orbit coupling. Such an energy holds a constant of the PAW file, so only its shift is given, from a reference in the same supercell. Our own code aligns each cell with the perfect one by its far atoms' core levels, and takes out the potential of a charged defect's images, as Kumagai and Oba's point charges (Phys. Rev. B 89, 195205) in the crystal's calculated static permittivity. Bader charges are from critic2, with the smooth valence density summed in the whole density's basins, so they can differ from all-electron ones. The warm-ups start from neutral atoms' density, which in a charged cell draws a harmless warning from VASP's mixer (BRMIX).", "definitions": "A positive shift is to a higher binding energy. It's that between two peaks of one sample, with one Fermi level, in the limit of few defects. A defect that moves the Fermi level also moves all the peaks together, which isn't counted. A charged defect's own potential is counted, with no screening by free carriers or by a nearby defect of the other sign. The initial-state part is from the Kohn–Sham core level in the ground state, and the screening part is the rest, which is negative where the electrons screen the hole better than at the reference. The final state is the one that an SCF with a closed shell reached, and there are no satellites, widths or intensities. Few atoms lie beside a dilute defect, so a shift doesn't show that its peak could be seen. A small v is a vacancy.", "lab_check": "This method missed its lab check, whose mark was a mean miss of 25%. On 36 shifts of a host's atom with one or two known bonds changed, r²SCAN's mean miss was 0.63 eV, or 56% of the measured shifts' mean size (59% in HSE06 and 52% in PBEsol). Of the 34 that were measured at 0.3 eV or more, it gave 33 the right sign and 1 almost no shift, but it gave the smaller shift of Si–H in silicon the wrong sign. All are lines of O, C, Si, Ge or As, so no metal's line was checked, and none was measured at a lone defect in a bulk crystal. They are of the same bond at a surface, at an interface or in a film, where its strain, screening and charge differ. Our shift was too large in 13 of the 14 where our defect was charged (mostly O–H), and too small in 15 of the 22 where it was neutral. On 6 shifts between two forms of a guest, mostly in heavily doped or implanted samples, r²SCAN's mean miss was 2.55 eV (89%), with every sign right. Most of that miss is from two shifts in SiO₂ between forms of opposite charge, which it made about 2.5 times too large.", "known_error": "In our tests in r²SCAN, a cell about twice as large moved 35 shifts at 16 charged defects by a mean 0.02 eV (1.5% of their mean size) and at most 0.08, and 12 shifts at 6 neutral ones by a mean 0.04 eV (6%) and at most 0.15, at a deep defect in silicon. A cutoff of 600 eV with harder PAW files for the light elements moved 20 shifts by a mean 0.01 eV (0.7%). Like atoms' core levels in the perfect cells differ by up to 0.04 eV, and mostly by under 0.01, so a shift of under 0.1 eV means little. Searching 47 defects again, with three times the random moves, found a state that was over 0.1 eV lower at 5 of their 154 stable charges (3%), all in oxides.", "notes": ["Au's own line isn't given, as this defect is the reference for Au's other forms in this crystal."], "lines": [{"line": "O 1s", "atom": "O3", "which": "the O whose bonds the defect changes most, or one of several such, which is on or near a site of its own, 2.0 Å from the nearest part of the defect", "neighbours_in_r²SCAN": "2 Ga at 1.86 to 1.88 Å and 1 Au at 2.04 Å", "Bader_charge_in_r²SCAN_e": -1.17, "against": "the line of O on the same kind of site in the perfect crystal", "shift_eV": {"r²SCAN": -0.96, "HSE06": -0.97, "PBEsol": -0.87}, "shift_from_the_mean_line_of_all_its_sites_eV": {"r²SCAN": -1.19, "HSE06": -1.2, "PBEsol": -1.09}, "agreement_between_methods": "The three methods agree on the sign. They span 0.10 eV, or 11% of their mean size.", "parts_in_r²SCAN_eV": {"initial_state": -0.63, "screening": -0.33}, "alignment_and_images_included_in_r²SCAN_eV": -0.52, "reference_sites_in_r²SCAN": [{"share": 0.33, "neighbours": "4 Ga at 1.87 to 2.08 Å", "Bader_charge_e": -1.31, "shift_from_the_mean_eV": 0.1}, {"share": 0.33, "neighbours": "3 Ga at 1.84 to 1.94 Å", "Bader_charge_e": -1.3, "shift_from_the_mean_eV": 0.12}, {"is_this_atom's": true, "share": 0.33, "neighbours": "3 Ga at 1.84 to 1.94 Å", "Bader_charge_e": -1.3, "shift_from_the_mean_eV": -0.22}], "shift_in_r²SCAN_in_a_cell_of_340_sites_eV": -0.99}, {"line": "O 1s", "atom": "O2", "which": "of the O at and around the defect, the one with the largest initial-state shift, which is on or near a site of its own, 2.0 Å from the nearest part of the defect", "neighbours_in_r²SCAN": "2 Ga at 1.79 Å", "Bader_charge_in_r²SCAN_e": -1.26, "against": "the line of O on the same kind of site in the perfect crystal", "shift_eV": {"r²SCAN": -1.81, "HSE06": -1.84, "PBEsol": -1.73}, "shift_from_the_mean_line_of_all_its_sites_eV": {"r²SCAN": -1.69, "HSE06": -1.72, "PBEsol": -1.63}, "agreement_between_methods": "The three methods agree on the sign. They span 0.11 eV, or 6% of their mean size.", "parts_in_r²SCAN_eV": {"initial_state": -1.65, "screening": -0.16}, "alignment_and_images_included_in_r²SCAN_eV": -0.52, "reference_sites_in_r²SCAN": [{"share": 0.33, "neighbours": "4 Ga at 1.87 to 2.08 Å", "Bader_charge_e": -1.31, "shift_from_the_mean_eV": 0.1}, {"is_this_atom's": true, "share": 0.33, "neighbours": "3 Ga at 1.84 to 1.94 Å", "Bader_charge_e": -1.3, "shift_from_the_mean_eV": 0.12}, {"share": 0.33, "neighbours": "3 Ga at 1.84 to 1.94 Å", "Bader_charge_e": -1.3, "shift_from_the_mean_eV": -0.22}], "shift_in_r²SCAN_in_a_cell_of_340_sites_eV": -1.82}, {"line": "Ga 2p", "atom": "Ga13", "which": "of the Ga at and around the defect, the one with the largest initial-state shift, which is on or near a site of its own, 3.1 Å from the nearest part of the defect", "neighbours_in_r²SCAN": "6 O at 1.87 to 2.06 Å", "Bader_charge_in_r²SCAN_e": 2.01, "against": "the line of Ga on the same kind of site in the perfect crystal", "shift_eV": {"r²SCAN": -0.94, "HSE06": -0.96, "PBEsol": -0.9}, "shift_from_the_mean_line_of_all_its_sites_eV": {"r²SCAN": -0.98, "HSE06": -1.01, "PBEsol": -0.96}, "agreement_between_methods": "The three methods agree on the sign. They span 0.06 eV, or 6% of their mean size.", "parts_in_r²SCAN_eV": {"initial_state": -0.91, "screening": -0.03}, "alignment_and_images_included_in_r²SCAN_eV": -0.51, "reference_sites_in_r²SCAN": [{"share": 0.5, "neighbours": "4 O at 1.84 to 1.87 Å", "Bader_charge_e": 1.91, "shift_from_the_mean_eV": 0.04}, {"is_this_atom's": true, "share": 0.5, "neighbours": "6 O at 1.94 to 2.08 Å", "Bader_charge_e": 2.0, "shift_from_the_mean_eV": -0.04}], "shift_in_r²SCAN_in_a_cell_of_340_sites_eV": -0.97}], "structure_in_r²SCAN": {"shape": "One Au lies between the sites, with 4 O at 2.04 to 2.56 Å and 1 Ga at 2.64 Å. A 6-fold site of Ga is empty, 1.06 Å from the Au. The empty site of Ga is of kind 2 of 2, which has 6 O at 1.94 to 2.07 Å in the perfect crystal.", "largest_force_eV_per_Å": 0.03, "triplet_above_the_closed_shell_at_this_structure_and_k_point_eV": 2.4, "nearest_and_most_shifted_atoms": {"columns": "atom, x, y and z (Å from the defect's middle), Bader charge (e), and initial-state shift (eV; Ga 2p and O 1s) from its own site in the perfect crystal, or for one of the defect's own atoms from its reference", "rows": ["Au1 0.260 -0.002 -0.461 +0.41 –", "O2 -2.243 0.000 0.083 -1.26 -1.65", "O3 0.280 -1.998 -0.859 -1.17 -0.63", "O4 0.276 1.992 -0.872 -1.18 -0.61", "O5 -0.378 1.721 1.921 -1.29 -1.38", "O6 -0.380 -1.721 1.934 -1.29 -1.38", "O7 1.894 0.002 1.404 -1.28 -1.40", "Ga8 -0.406 -1.525 -2.518 +1.88 -0.48", "Ga9 -0.413 1.533 -2.527 +1.88 -0.47", "Ga10 2.950 0.004 -0.116 +1.88 -0.67", "O11 2.704 0.005 -1.961 -1.29 -0.72", "O12 -1.421 0.002 -2.887 -1.28 -0.49", "Ga13 -0.282 3.092 0.540 +2.01 -0.91", "Ga14 1.437 1.508 2.561 +2.00 -0.91", "Ga15 1.438 -1.501 2.566 +2.00 -0.90", "Ga16 -0.291 -3.091 0.557 +2.00 -0.91"]}, "primitive_cell_Å": ["0.0000 3.0398 0.0000", "-1.3888 0.0000 5.6410", "6.1283 -1.5199 0.0022"], "supercell_matrix": [[-2, -2, -1], [-4, 1, 0], [1, -1, -2]], "nearest_image_Å": 12.6}, "run_times": ["r²SCAN relaxation in VASP, with core levels and a triplet's single point (170 atoms): 2,233 s on 16 vCPUs (AMD EPYC).", "r²SCAN relaxation of the perfect cell in VASP, with core levels (170 atoms): 1,010 s on 16 vCPUs (AMD EPYC).", "r²SCAN single point in VASP, and its Bader charges in critic2, 2 runs (170 atoms): 614 to 781 s each on 16 vCPUs (AMD EPYC).", "r²SCAN single points without a core hole and with each, in VASP, from a semilocal warm-up, 3 runs (170 atoms): 1,488 to 2,180 s each on 16 vCPUs (AMD EPYC).", "HSE06 single point without a core hole, in VASP, from a semilocal warm-up, 2 runs (170 atoms): 2,408 to 4,290 s each on 16 vCPUs (AMD EPYC, Intel Xeon).", "HSE06 single point with a core hole, in VASP, from a semilocal warm-up, 8 runs (170 atoms): 2,048 to 3,526 s each on 16 vCPUs (AMD EPYC, Intel Xeon).", "PBEsol single points without a core hole and with each, in VASP, from a semilocal warm-up, 3 runs (170 atoms): 679 to 1,241 s each on 16 vCPUs (AMD EPYC).", "PBEsol single point without a core hole, in VASP, from a semilocal warm-up (170 atoms): 371 s on 16 vCPUs (AMD EPYC).", "r²SCAN relaxation in VASP, with core levels and a triplet's single point (340 atoms): 6,282 s on 32 vCPUs (AMD EPYC).", "r²SCAN relaxation of the perfect cell in VASP, with core levels (340 atoms): 2,040 s on 32 vCPUs (AMD EPYC).", "r²SCAN single points without a core hole and with each, in VASP, from a semilocal warm-up, 3 runs (340 atoms): 3,074 to 5,979 s each on 32 vCPUs (AMD EPYC)."]}